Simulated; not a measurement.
{"formula": "FeRuRhGa", "space_group": "F-43m", "property": "magnetic ground state among collinear orders", "method": {"name": "r²SCAN", "program": "dft", "known_error": "On metals of V to Ni other than oxides and halides in our tests, it told rightly whether a magnet has a net moment or is an antiferromagnet in 82 of 96, made strong magnets' net moments 14% too large on average, and gave moments to 13 of 22 that have no magnetic order. Its competing phases and elements may have used any of our builds. Put on one zero, their energies agreed within 0.13 meV per atom in nine of ten, but about one magnetic run in fifty ended in another state."}, "notes": ["The moments are spins alone, and a site's is that within a sphere whose radius is about 0.4 of its atom's shortest bond.", "The polarisation is averaged over about 0.1 eV.", "Moments that are too large can reverse the polarisation's sign, as they do in iron.", "In our tests r²SCAN made most magnetic metals' net moments too large, a few by over half. A weak moment can be several times too large, and even a large one may not be real."], "caution": "Some of these results are doubtful; see the notes after them.", "structure": {"cell": {"a": 5.97}, "sites": [["Fe", "4a", 0, 0, 0], ["Ru", "4c", 0.25, 0.25, 0.25], ["Rh", "4d", 0.75, 0.75, 0.75], ["Ga", "4b", 0.5, 0.5, 0.5]], "relaxed_in": "r²SCAN", "starting_structure": "a calculated one from the Alexandria database"}, "values": {"magnetic_order": "ferromagnetic", "kind_of_order_is_decided_in_this_method": true, "net_moment_μB_per_formula_unit": 4.19, "magnetisation_T": 0.92, "site_moments_μB": {"Fe": 3.31, "Ru": 0.55, "Rh": 0.46}, "spin_polarisation_at_fermi_level_percent": 64, "list_of_orders": [{"order": "parallel spins", "energy_meV_per_magnetic_atom": 0}, {"order": "spins opposed in 1/4 of the Fe–Fe pairs at 4.22 Å and half at 5.97 Å", "energy_meV_per_magnetic_atom": 56}, {"order": "spins opposed in half of the Fe–Fe pairs at 4.22 Å and all at 5.97 Å", "energy_meV_per_magnetic_atom": 146}, {"order": "spins opposed in 2/3 of the Fe–Fe pairs at 4.22 Å and none at 5.97 Å", "energy_meV_per_magnetic_atom": 154}]}, "ground_state": {"method": "r²SCAN", "program": "dft", "energy_above_hull_meV_per_atom": 0}, "notes_on_the_results": {"notes": ["By their coarse meshes of k-points, the list's energies can be several meV off.", "This is the lowest state found from seven collinear starts. The list's distances and energies, per Fe, are from rougher runs with fewer k-points, on the structure relaxed from parallel spins. With the two compared states relaxed and with the full k-points, the best other state of short period (spins opposed in half of the pairs at 4.22 Å and all at 5.97 Å) lies 149 meV per Fe higher. An order that turns over less often, as with two layers up and two down, or unevenly, as with one spin in four, lies closer to parallel spins, at +59 meV per Fe with the full k-points, but isn't counted as the best other state. The list leaves out further states, from +167 up."]}}